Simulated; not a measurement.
{"stack_from_the_bottom_up": "Ir(111) | 4 atomic planes of W2N(001) | Ir(111)", "subject": "The electrical resistance and the adhesion of a thin crystalline layer between two conductors, as at the floor of a via in a chip's wiring.", "series": ["Conductors on both sides of 4 atomic planes of W2N(001) (what changes is the conductor, and with it the match of the lattices)", "Liners between two crystals of Ir(111) (what changes is the liner, which is one sheet, a film of about 1 nm, or a few such films)"], "method": {"structure": "Plane-wave PAW r²SCAN in our DFT code, at 0 K, with a smooth cutoff centred on 570 eV and no spin–orbit coupling. The slab has 210 atoms and 95 Å², with vacuum beyond it and a dipole correction. Its crystals share one plane lattice, at which each bulk was relaxed along the normal. Each lead's outer planes keep that bulk's spacing, and the upper ones move as one block. The rest was relaxed with 10 k-points in the plane and 0.2 eV of Gaussian smearing, without spin.", "search": "The learned potentials PET-MAD-XS and PET-MAD proposed forms, in 675 relaxations and short anneals. Those varied each crystal's translation and twin, and the number of each lead's atoms at its face (by whole formula units), which come from or go to its bulk. 2 of 2 independent searches ended within 0.01 J/m² of PET-MAD's lowest. r²SCAN relaxed 6 forms, and the lowest that kept both leads' crystals whole is given. The faces, their terminations and orientation, and the repeat were chosen, and not searched. The interfaces were kept sharp, so mixing and reaction weren't tried.", "resistance": "Landauer transmission at zero bias between two semi-infinite perfect crystals, from plane-wave PAW DFT in our DFT code, in r²SCAN, PBEsol and LAK (the meta-GGA of Lebeda, Aschebrock and Kümmel), all on one structure. The junction's potential comes from a slab of 360 atoms, with about 15 Å or more of each crystal, k-points that span 38 Å or more, a Gaussian smearing of 0.1 eV and no search for lower electronic states. Each crystal's potential comes from a bulk run of its own. The plane waves fade out smoothly around 570 eV in r²SCAN, 480 eV in PBEsol and 570 eV in LAK. The conductance per area, G, is averaged over the electrons' energies at 300 K, with the atoms at rest, and is summed over 52 inequivalent k-points in r²SCAN, on a fixed mesh of 10×10. With G₁ and G₂ the perfect crystals' ballistic conductances, the specific resistance is 1/G − (1/G₁ + 1/G₂)/2, a formula that takes the arriving electrons' directions to be randomised. 1 fΩ m² is 10⁻¹⁵ Ω m².", "adhesion": "The work of adhesion parts two materials. A bare lead is left with a perfect, pure face, for which any atoms come from or go to its bulk, and a film stays on its other side. The stack has the same layers from both ends, so only its upper side was parted. Each half keeps the stack's plane lattice, and was shaken and relaxed by r²SCAN, with no search for reconstructions. The energies are single points with 20 k-points and 0.15 eV of smearing, extrapolated to none, each with a search for lower electronic states, which tries other magnetic orders in r²SCAN only. PBEsol and RPBE use r²SCAN's structures, scaled evenly to their own mean volume of the two leads."}, "checks_and_errors": {"resistance": "This method missed its lab check. On sharp joins of 27 pairs of elemental metals, the main method differed from the resistances measured in cold, mostly sputtered multilayers by a factor of 1.8 on average, with 16 too high, and several off by over threefold. A magnet counted by a quarter of the sum of its two spins' resistances. Without the 4 pairs that mix most in those samples the mean factor was 1.6. Where two pairs' measurements differ by over 75%, it ordered them rightly 83% of the time. Through a layer of h-BN it was many orders of magnitude under the one measurement, whose transferred sheet may not have been in clean contact. We found no usable measurement for a conducting liner, a residue or a compound's join. As a second code, SIESTA with TBtrans repeated 88 of our smaller junctions in PBEsol, on the same structures and by the same formula. Of those, 53 had a liner or residue, and 81 were drawn at random. It gave no result on 2 more. It hadn't finished 2 more. Our DFT code's whole resistance differed from SIESTA's by a median 1.9%, and by at most 17%.", "adhesion": "Works of adhesion missed our lab check, on 12 similar pairs, nearly all with Cu. Clean cells at 0 K differed from the measurements, most of which were made hot, by 99% of their size on average (10 too high).", "our_tests_of_these_stacks": "In 12 stacks, longer leads with refined k-points moved the resistance by under 4%, but by 9% through graphene. In eight, denser k-points moved the work by under 1%. Relaxing 4 Å more of each lead moved the work by up to 3%, and the resistance by up to 4% in six joins and by 5, 9 and 21% through three crystalline films. In 11 such stacks drawn at random, a search of twice the effort from another seed found a form over 0.01 J/m² lower once, by 0.08 J/m². The match matters more: Mo(001) | TiN(001) | Mo(001) had about three times the resistance and twice the adhesion with Mo[100] along TiN[110], atom for atom, as with their cube axes aligned, at 8:9 cells.", "limits": "The film has no vacancies or grain boundaries, and its atoms are at rest, so it lacks a real film's own resistivity, and its resistance needn't rise with its thickness. A real liner is often amorphous, off its formula or oxidised. A small repeat has no widely spaced misfit dislocations, and fixes the crystals' orientation and strain."}, "layers_in_r²SCAN": {"lower Ir": {"crystal": "fcc", "surface_cells": 15, "principal_strains_in_the_plane_percent": [-0.1, -1.3], "strain_along_the_normal_percent": 0.4}, "W2N": {"crystal": "fcc metal with ordered N in half of its octahedral holes", "surface_cells": 5, "principal_strains_in_the_plane_percent": [2.8, 0.2], "height_from_its_lowest_atom_to_its_highest_A": 6.39, "mean_and_largest_distance_of_an_atom_from_its_crystal's_site_A": [0.28, 1.56], "least_angle_between_its_closest_rows_of_metal_atoms_and_those_of_the_crystal_below_deg": 4}, "upper Ir": {"crystal": "fcc", "surface_cells": 15, "principal_strains_in_the_plane_percent": [-0.1, -1.3], "strain_along_the_normal_percent": 0.4, "least_angle_between_its_closest_rows_of_metal_atoms_and_those_of_the_crystal_below_deg": 4, "orientation": "the lower lead's"}, "atoms_added_to_the_lower_and_the_upper_lead's_perfect_face": [0, 0]}, "resistance": {"by_method": {"r²SCAN": {"specific_resistance_fOhm_m2": 3.0, "conductance_per_fOhm_m2": 0.2842, "perfect_crystal's_ballistic_conductance_per_fOhm_m2": 1.92, "percent_of_channels_reflected": 85.2, "change_in_the_resistance_on_every_other_k_point_percent": -0.2}, "PBEsol": {"specific_resistance_fOhm_m2": 2.8, "conductance_per_fOhm_m2": 0.302, "perfect_crystal's_ballistic_conductance_per_fOhm_m2": 1.94, "percent_of_channels_reflected": 84.5, "change_in_the_resistance_on_every_other_k_point_percent": -0.4}, "LAK": {"specific_resistance_fOhm_m2": 3.22, "conductance_per_fOhm_m2": 0.2669, "perfect_crystal's_ballistic_conductance_per_fOhm_m2": 1.89, "percent_of_channels_reflected": 85.9, "change_in_the_resistance_on_every_other_k_point_percent": -0.1}, "PBEsol+SOC": {"no_result": "It ran out of memory."}}, "range_across_methods_as_percent_of_their_mean": 14.0, "what_it_adds_to_a_via_of_10_by_10_nm_in_r²SCAN_ohm": 30.0}, "adhesion": {"W2N | upper Ir": {"work_of_adhesion_J_m2": {"r²SCAN": 4.62, "PBEsol": 4.73, "RPBE": 3.81}, "work_functions_of_the_parted_faces_in_r²SCAN_eV": {"lower half": 3.85, "upper half": 5.57}}}, "with_copper_for_comparison": {"Cu(111) | 4 atomic planes of W2N(001) | Cu(111)": {"specific_resistance_fOhm_m2": {"r²SCAN": 2.09, "PBEsol": 2.03, "LAK": 2.14}, "work_of_adhesion_J_m2": {"r²SCAN": 2.72, "PBEsol": 2.92, "RPBE": 2.08}}}, "bonds_and_charges_in_r²SCAN": {"lower Ir | W2N": {"spacing_of_the_two_first_layers_A": 2.38, "their_ranges_of_heights_A": [0.48, 0.7], "pairs_of_the_two_materials": {"Ir-N": {"shortest_A": 2.82}, "Ir-W": {"shortest_A": 2.45, "within_3.43_A": {"per_nm2": 33.8, "mean_A": 2.78}}}, "atoms_at_the_interface": {"lower Ir": {"Ir": {"atoms": 15, "mean_bader_charge_e": -0.29}}, "W2N": {"W": {"atoms": 10, "mean_bader_charge_e": 1.13}, "N": {"atoms": 5, "mean_bader_charge_e": -1.51}}}}, "W2N | upper Ir": {"spacing_of_the_two_first_layers_A": 2.37, "their_ranges_of_heights_A": [0.65, 0.57], "pairs_of_the_two_materials": {"N-Ir": {"shortest_A": 2.84}, "W-Ir": {"shortest_A": 2.45, "within_3.43_A": {"per_nm2": 35.9, "mean_A": 2.83}}}, "atoms_at_the_interface": {"W2N": {"W": {"atoms": 10, "mean_bader_charge_e": 1.16}, "N": {"atoms": 5, "mean_bader_charge_e": -1.51}}, "upper Ir": {"Ir": {"atoms": 15, "mean_bader_charge_e": -0.28}}}}, "the leads' deeper relaxed planes": {"lower Ir": {"Ir": {"atoms": 30, "mean_bader_charge_e": 0.0}}, "upper Ir": {"Ir": {"atoms": 30, "mean_bader_charge_e": 0.0}}}, "net_bader_charge_e_per_nm2": {"lower Ir": -4.6, "W2N": 9.1, "upper Ir": -4.4}}, "notes": ["The W2N is partly rebuilt, with its atoms 0.3 Å from its crystal's sites on average, and up to 1.6 Å."], "structure": {"about": "The relaxed slab. Its first 30 atoms and its next 30 are perfect crystal, which the lower and the upper lead continue.", "cell_A": [[9.7315, 0.0, 0.0], [0.2514, 9.7267, 0.0], [0.0, 0.0, 42.0]], "atoms_A": [["Ir", 8.144, 6.038, 8.728], ["Ir", 8.86, 8.632, 8.728], ["Ir", 9.324, 1.499, 8.728], ["Ir", 0.308, 4.093, 8.728], ["Ir", 1.024, 6.687, 8.728], ["Ir", 1.74, 9.281, 8.728], ["Ir", 2.204, 2.148, 8.728], ["Ir", 2.92, 4.742, 8.728], ["Ir", 3.636, 7.335, 8.728], ["Ir", 4.1, 0.202, 8.728], ["Ir", 4.816, 2.796, 8.728], ["Ir", 5.532, 5.39, 8.728], ["Ir", 6.248, 7.984, 8.728], ["Ir", 6.712, 0.851, 8.728], ["Ir", 7.428, 3.445, 8.728], ["Ir", 7.747, 7.548, 6.5], ["Ir", 8.211, 0.415, 6.5], ["Ir", 8.927, 3.009, 6.5], ["Ir", 9.643, 5.603, 6.5], ["Ir", 0.627, 8.197, 6.5], ["Ir", 1.092, 1.064, 6.5], ["Ir", 1.807, 3.657, 6.5], ["Ir", 2.523, 6.251, 6.5], ["Ir", 3.239, 8.845, 6.5], ["Ir", 3.704, 1.712, 6.5], ["Ir", 4.419, 4.306, 6.5], ["Ir", 5.135, 6.9, 6.5], ["Ir", 5.851, 9.493, 6.5], ["Ir", 6.315, 2.361, 6.5], ["Ir", 7.031, 4.954, 6.5], ["Ir", 0.675, 6.014, 32.795], ["Ir", 1.391, 8.608, 32.795], ["Ir", 1.855, 1.475, 32.795], ["Ir", 2.571, 4.069, 32.795], ["Ir", 3.287, 6.663, 32.795], ["Ir", 4.003, 9.256, 32.795], ["Ir", 4.467, 2.124, 32.795], ["Ir", 5.183, 4.717, 32.795], ["Ir", 5.899, 7.311, 32.795], ["Ir", 6.363, 0.178, 32.795], ["Ir", 7.079, 2.772, 32.795], ["Ir", 7.795, 5.366, 32.795], ["Ir", 8.511, 7.96, 32.795], ["Ir", 8.975, 0.827, 32.795], ["Ir", 9.691, 3.42, 32.795], ["Ir", 1.072, 4.505, 35.023], ["Ir", 1.788, 7.098, 35.023], ["Ir", 2.504, 9.692, 35.023], ["Ir", 2.968, 2.559, 35.023], ["Ir", 3.684, 5.153, 35.023], ["Ir", 4.4, 7.747, 35.023], ["Ir", 4.864, 0.614, 35.023], ["Ir", 5.58, 3.208, 35.023], ["Ir", 6.296, 5.802, 35.023], ["Ir", 7.012, 8.395, 35.023], ["Ir", 7.476, 1.262, 35.023], ["Ir", 8.192, 3.856, 35.023], ["Ir", 8.908, 6.45, 35.023], ["Ir", 9.623, 9.044, 35.023], ["Ir", 0.356, 1.911, 35.023], ["Ir", 9.296, 1.52, 15.736], ["Ir", 0.302, 4.076, 15.455], ["Ir", 1.065, 6.7, 15.489], ["Ir", 1.772, 9.266, 15.302], ["Ir", 2.185, 2.161, 15.619], ["Ir", 2.94, 4.749, 15.399], ["Ir", 3.671, 7.367, 15.6], ["Ir", 4.121, 0.169, 15.291], ["Ir", 4.768, 2.769, 15.375], ["Ir", 5.559, 5.391, 15.53], ["Ir", 6.295, 8.006, 15.393], ["Ir", 6.714, 0.855, 15.509], ["Ir", 7.406, 3.46, 15.531], ["Ir", 8.187, 6.063, 15.356], ["Ir", 8.914, 8.674, 15.253], ["Ir", 8.942, 3.011, 13.216], ["Ir", 9.651, 5.62, 13.156], ["Ir", 0.661, 8.188, 13.115], ["Ir", 1.098, 1.074, 13.178], ["Ir", 1.813, 3.664, 13.195], ["Ir", 2.533, 6.27, 13.153], ["Ir", 3.252, 8.825, 13.12], ["Ir", 3.703, 1.724, 13.168], ["Ir", 4.431, 4.328, 13.163], ["Ir", 5.146, 6.9, 13.17], ["Ir", 5.855, 9.498, 13.14], ["Ir", 6.349, 2.378, 13.188], ["Ir", 7.032, 4.97, 13.199], ["Ir", 7.77, 7.571, 13.122], ["Ir", 8.218, 0.444, 13.144], ["Ir", 8.538, 4.524, 10.957], ["Ir", 9.255, 7.123, 10.911], ["Ir", -0.004, 0.003, 10.93], ["Ir", 0.706, 2.585, 10.95], ["Ir", 1.417, 5.172, 10.951], ["Ir", 2.14, 7.771, 10.896], ["Ir", 2.608, 0.645, 10.934], ["Ir", 3.318, 3.233, 10.94], ["Ir", 4.033, 5.823, 10.94], ["Ir", 4.755, 8.417, 10.918], ["Ir", 5.22, 1.297, 10.939], ["Ir", 5.931, 3.877, 10.948], ["Ir", 6.643, 6.473, 10.936], ["Ir", 7.361, 9.082, 10.924], ["Ir", 7.833, 1.943, 10.936], ["W", 7.548, 1.898, 17.755], ["W", 1.283, 0.253, 17.634], ["W", 5.322, 7.289, 17.68], ["W", 9.392, 5.587, 17.594], ["W", 3.637, 3.639, 17.611], ["N", 5.577, 2.772, 18.076], ["N", 9.71, 8.993, 18.252], ["N", 3.141, 0.209, 18.248], ["N", 7.368, 6.464, 18.061], ["N", 1.62, 4.62, 18.059], ["W", 6.504, 4.618, 17.898], ["W", 0.663, 2.824, 17.839], ["W", 4.8, 0.998, 17.585], ["W", 8.047, 8.237, 17.55], ["W", 2.514, 6.385, 17.755], ["W", 8.453, 3.709, 19.629], ["W", 2.673, 1.709, 19.581], ["W", 6.549, 9.472, 19.477], ["W", 0.623, 7.568, 19.492], ["W", 4.48, 5.562, 19.586], ["N", 5.554, 7.566, 19.821], ["N", 9.399, 5.65, 19.769], ["N", 3.525, 3.654, 19.823], ["N", 7.32, 1.692, 19.927], ["N", 1.658, 9.563, 19.919], ["W", 7.464, 6.614, 20.08], ["W", 1.609, 4.638, 20.066], ["W", 5.457, 2.619, 20.083], ["W", 9.117, 0.651, 19.751], ["W", 3.694, 8.577, 19.705], ["W", 6.443, 4.655, 21.486], ["W", 0.587, 2.631, 21.427], ["W", 4.423, 0.662, 21.521], ["W", 8.52, 8.579, 21.766], ["W", 2.599, 6.64, 21.414], ["N", 4.513, 5.609, 21.735], ["N", 8.392, 3.628, 21.773], ["N", 2.479, 1.675, 21.697], ["N", 6.497, 9.442, 21.6], ["N", 0.683, 7.585, 21.603], ["W", 5.554, 7.475, 21.968], ["W", 9.346, 5.604, 21.914], ["W", 3.564, 3.671, 21.988], ["W", 7.442, 1.729, 22.059], ["W", 1.701, 9.515, 22.016], ["W", 7.421, 6.485, 23.676], ["W", 1.505, 4.643, 23.702], ["W", 5.594, 2.92, 23.792], ["W", 9.728, 0.985, 23.907], ["W", 3.443, 8.395, 23.853], ["N", 4.325, 0.414, 23.521], ["N", 7.994, 0.234, 23.291], ["N", 2.527, 6.539, 23.422], ["N", 6.471, 4.679, 23.498], ["N", 0.668, 2.802, 23.455], ["W", 6.46, 9.314, 23.82], ["W", 0.639, 7.464, 23.761], ["W", 4.412, 5.712, 23.912], ["W", 8.412, 3.744, 23.938], ["W", 2.87, 1.805, 23.871], ["Ir", 8.53, 7.901, 25.682], ["Ir", 7.787, 5.38, 26.079], ["Ir", 7.05, 2.746, 26.076], ["Ir", 6.347, 0.173, 26.192], ["Ir", 5.9, 7.313, 25.785], ["Ir", 5.165, 4.701, 26.144], ["Ir", 4.433, 2.103, 26.065], ["Ir", 3.97, 9.255, 26.235], ["Ir", 3.328, 6.693, 26.137], ["Ir", 2.565, 4.043, 25.966], ["Ir", 1.797, 1.447, 26.134], ["Ir", 1.382, 8.62, 25.962], ["Ir", 0.702, 6.014, 26.031], ["Ir", 9.666, 3.421, 26.164], ["Ir", 8.924, 0.786, 26.254], ["Ir", 8.891, 6.453, 28.306], ["Ir", 8.184, 3.844, 28.369], ["Ir", 7.448, 1.269, 28.412], ["Ir", 7.002, 8.38, 28.334], ["Ir", 6.29, 5.797, 28.332], ["Ir", 5.572, 3.191, 28.393], ["Ir", 4.853, 0.621, 28.385], ["Ir", 4.393, 7.731, 28.36], ["Ir", 3.673, 5.134, 28.359], ["Ir", 2.95, 2.558, 28.366], ["Ir", 2.491, 9.686, 28.384], ["Ir", 1.754, 7.081, 28.335], ["Ir", 1.076, 4.494, 28.341], ["Ir", 0.328, 1.902, 28.402], ["Ir", 9.617, 9.019, 28.365], ["Ir", 9.299, 4.936, 30.571], ["Ir", 8.58, 2.336, 30.616], ["Ir", 8.109, 9.455, 30.587], ["Ir", 7.398, 6.877, 30.569], ["Ir", 6.688, 4.288, 30.579], ["Ir", 5.962, 1.684, 30.626], ["Ir", 5.496, 8.815, 30.585], ["Ir", 4.787, 6.229, 30.581], ["Ir", 4.071, 3.636, 30.589], ["Ir", 3.351, 1.038, 30.601], ["Ir", 2.883, 8.165, 30.585], ["Ir", 2.176, 5.586, 30.579], ["Ir", 1.462, 2.987, 30.592], ["Ir", 0.741, 0.38, 30.598], ["Ir", 0.27, 7.52, 30.581]]}, "run_times": ["r²SCAN relaxation of a bulk crystal, in our DFT code (1 atoms): 6 s on 8 vCPUs (AMD EPYC).", "r²SCAN relaxation of a bulk crystal, in our DFT code (6 atoms): 16 s on 16 vCPUs (AMD EPYC).", "r²SCAN relaxation of the bulk crystals on their common plane lattice, in our DFT code (1 atoms): 85 s on 16 vCPUs (AMD EPYC).", "search for the stack's forms with the learned potentials PET-MAD-XS and PET-MAD, 2 runs (210 atoms): 1,258 to 2,473 s each on 16 vCPUs (AMD EPYC).", "r²SCAN relaxation of the stack, in our DFT code, 6 runs (209 to 210 atoms): 108 to 288 s each on one H200.", "r²SCAN single point of a strained bulk crystal, in our DFT code (1 atoms): 74 s on 16 vCPUs (AMD EPYC).", "r²SCAN single point, in our DFT code, 2 runs (75 to 210 atoms): 55 to 165 s each on one H200.", "r²SCAN relaxation of one of the parted halves, in our DFT code, 2 runs (75 to 135 atoms): 13 to 47 s each on one H200.", "r²SCAN single point, in our DFT code, in which at least one calculation stopped for want of memory: 667 s on 32 vCPUs (AMD EPYC).", "r²SCAN single point, in our DFT code (135 atoms): 122 s on one H100.", "PBEsol relaxation of a bulk crystal, in our DFT code (1 atoms): 5 s on 8 vCPUs (AMD EPYC).", "PBEsol single point, in our DFT code (135 atoms): 66 s on one H100.", "RPBE relaxation of a bulk crystal, in our DFT code (1 atoms): 5 s on 8 vCPUs (AMD EPYC).", "RPBE single point, in our DFT code (135 atoms): 75 s on one H100.", "PBEsol single point, in our DFT code, in which at least one calculation stopped for want of memory: 283 s on 16 vCPUs (AMD EPYC).", "PBEsol single point, in our DFT code (75 atoms): 1,495 s on 32 vCPUs (Intel Xeon).", "RPBE single point, in our DFT code, in which at least one calculation stopped for want of memory: 192 s on 16 vCPUs (AMD EPYC).", "RPBE single point, in our DFT code (75 atoms): 1,786 s on 32 vCPUs (Intel Xeon).", "PBEsol single point, in our DFT code (210 atoms): 92 s on one H200.", "RPBE single point, in our DFT code (210 atoms): 94 s on one H200.", "r²SCAN transmission in our DFT code (360 atoms): 237 s on one H200.", "PBEsol transmission in our DFT code (360 atoms): 179 s on one H200.", "LAK transmission in our DFT code (360 atoms): 253 s on one H200.", "transmission in our DFT code, with no result as it ran out of memory, 2 runs: 37 s each on one H100.", "PBEsol+SOC transmission in our DFT code, in which at least one calculation stopped for want of memory, 2 runs: 9 to 940 s each on 32 vCPUs (Intel Xeon)."]}